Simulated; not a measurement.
{"material": "amorphous SiO₂/largely crystalline HfO₂ with an oxide layer of 50% Na and 50% Nb", "family": "dipole layers between amorphous silica and largely crystalline hafnia", "design": {"dopant": "Na", "codopant": "Nb", "share": 50}, "added_cations_1e14_per_cm2": {"Na": 3.63, "Nb": 3.63}, "method": "Learned potentials made this structure. NEP89 quenched the two films, and PET-MAD relaxed them, and then, with every mass set to 25 u, melted the middle of the stack at 5000 K, held it at 3200 K for 4.5 ps, cooled it to 1400 K in 9 ps and then to 100 K, and relaxed it. r²SCAN at 500 eV (PAW, Γ point, dipole correction) then relaxed it for up to 12 steps, towards 0.12 eV/Å. Atoms tagged 0 stayed where the potentials put them, and those tagged 2 moved as one body. The undoped stacks' and crystalline oxides' values were calculated beforehand in the DFT code, with the same PAW files. A threshold shift is the vacuum step of a blank, which is the same stack with a layer of HfO₂, less this stack's.", "check_against_measurements": "This method missed its check: for six elements, differences between mean shifts were 0.32 V off, where 0.25 was allowed and predicting no change gives 0.44. That supports a large change's direction, and not its size. The other quantities are unchecked. No measured shift was compared for Na. No measured shift was compared for Nb.", "limits": "There is no silicon channel, gate metal or fixed charge, and the layer was put at the interface by hand. The potentials have no explicit long-range electrostatics. PET-MAD's energies favour large dipoles more than r²SCAN's do, so it probably exaggerates differences between layers. The slab's free faces can set its gap. The melt's height is fixed by an assumed volume for each oxide, which the added thickness mostly repeats.", "note": "This is one small glass. Its step scatters from glass to glass by 0.6 to 1.2 V, depending on the layer, so only the mean of many is a prediction. A state's shares are as the DFT code divides it among the atoms, and another division would give other shares.", "zero_of_the_shifts": "The blank only adds HfO₂ to HfO₂, which should shift nothing, yet its vacuum step lies 0.26 ± 0.05 V from that of the stack with no layer, for an unknown cause. So the zero of these shifts is unsure by about that much, and those from the blank were mostly more negative than the measured ones.", "threshold_shift_of_all_cells_V": {"mean": -1.181, "standard_error": 0.086, "cells": 126, "mean_from_the_stack_with_no_layer": -0.92}, "r2SCAN": {"vacuum_step_hafnia_less_silica_eV": -0.83, "slab_gap_eV": 3.401, "highest_filled_state_shares": {"O": 0.96, "Si": 0.0, "Hf": 0.04, "Nb": 0.0, "Na": 0.0}, "lowest_empty_state_shares": {"O": 0.32, "Si": 0.0, "Hf": 0.04, "Nb": 0.64, "Na": 0.0}, "threshold_shift_V": -0.261, "largest_force_left_eV_per_angstrom": 0.11, "dopants": {"Na": {"effective_coordination_number": 4.02, "oxygen_bond_angstrom": 2.363, "share_of_its_oxygens_on_Si": 0.31, "share_of_its_oxygens_on_Hf": 0.56}, "Nb": {"effective_coordination_number": 4.59, "oxygen_bond_angstrom": 1.931, "share_of_its_oxygens_on_Si": 0.06, "share_of_its_oxygens_on_Hf": 0.71}}, "Si_O_Si_bridges": 48, "oxygens_on_one_Si": 1, "O_O_bonds": 0}, "structure_from_the_learned_potentials": {"cell_angstrom": [10.5, 10.5, 29.0], "elements": "O O O Si O O Si Si O O O O O O Si O O Si Si O O O Si O O Si Si Si Si O O O Si Si O O O O O O O O O Si O Si O O O O O O Si Si Si O Si O Si O Si O O Si O Si Si O O O O O O O Hf Hf O O O Hf O O O Hf O Hf Hf O O O O Hf O Hf O O Hf O Hf O Hf O O Hf O Hf O O O O O O Hf O O O O Hf Hf Hf O O O O O Hf O Hf O O O Hf Hf Hf O O Hf O Hf O O O O O O O Nb O Nb O Nb O Na O O Nb Na O Na O O Na O O", "tags": "01010100010011000111100111110000001010000111001100110011100000001111001121211112211112222111111121111222212212222111221122211112121121122122112111111111111111111111", "positions_angstrom": [[1.491, 1.993, 8.76], [2.161, 4.269, 10.056], [9.067, 2.102, 5.254], [4.717, 9.34, 11.604], [9.126, 8.83, 7.412], [2.646, 5.89, 12.113], [10.117, 4.784, 8.136], [3.852, 3.66, 6.423], [1.049, 8.034, 7.478], [4.855, 8.678, 10.128], [8.272, 7.332, 5.411], [5.706, 0.946, 7.981], [7.402, 2.151, 9.693], [0.408, 10.064, 9.113], [5.2, 6.271, 7.038], [8.322, 10.027, 5.216], [3.523, 3.583, 7.983], [0.794, 0.974, 9.835], [2.115, 4.408, 11.668], [2.914, 3.187, 12.306], [8.836, 8.859, 11.757], [2.605, 4.09, 5.511], [10.39, 8.672, 8.414], [1.705, 0.816, 11.2], [0.535, 4.372, 12.102], [8.477, 2.096, 10.904], [7.6, 9.899, 11.38], [9.685, 4.725, 11.312], [1.323, 4.971, 5.885], [8.034, 4.657, 5.608], [4.728, 7.453, 6.032], [4.507, 6.543, 8.485], [7.152, 0.854, 8.732], [3.943, 8.838, 6.328], [2.56, 7.512, 10.0], [4.949, 4.838, 6.333], [9.929, 4.732, 9.719], [9.481, 3.463, 7.432], [6.614, 1.457, 5.535], [8.233, 0.871, 7.513], [0.058, 4.29, 5.146], [7.39, 10.082, 9.763], [2.927, 1.206, 13.507], [3.871, 7.887, 9.118], [1.112, 4.947, 7.513], [1.286, 8.006, 5.866], [9.91, 1.658, 10.342], [3.663, 2.123, 10.226], [4.82, 10.1, 5.901], [6.773, 6.34, 7.299], [9.25, 6.265, 11.733], [10.009, 7.709, 9.66], [9.26, 3.594, 5.815], [5.319, 1.043, 6.391], [2.742, 2.981, 9.232], [3.506, 8.422, 12.309], [3.131, 1.575, 11.757], [9.29, 6.03, 7.496], [9.034, 8.709, 5.787], [0.013, 8.662, 5.138], [8.076, 6.075, 6.415], [2.578, 8.879, 5.477], [1.52, 6.485, 5.388], [8.101, 0.973, 5.89], [5.731, 4.236, 19.584], [2.417, 7.4, 11.607], [9.89, 7.704, 11.253], [0.87, 7.908, 11.958], [3.565, 8.89, 7.907], [4.25, 2.17, 5.995], [6.294, 9.257, 12.122], [7.957, 0.913, 11.944], [6.833, 5.4, 23.156], [0.731, 5.013, 16.788], [4.121, 5.637, 23.256], [2.177, 8.382, 19.414], [2.736, 3.328, 15.695], [9.975, 8.664, 17.454], [1.366, 3.751, 19.651], [4.238, 1.734, 23.295], [8.145, 0.285, 23.298], [7.338, 5.211, 17.061], [0.035, 5.155, 21.243], [9.373, 8.5, 19.424], [0.689, 9.293, 15.416], [6.903, 7.327, 22.469], [1.339, 3.593, 21.686], [5.2, 7.35, 23.689], [10.419, 3.517, 23.275], [8.262, 1.237, 20.891], [4.094, 7.924, 18.785], [4.019, 8.303, 16.557], [5.86, 0.317, 19.77], [0.618, 7.472, 16.192], [0.449, 7.343, 20.137], [2.006, 1.149, 16.503], [9.496, 9.108, 23.091], [6.245, 6.799, 19.5], [4.367, 5.779, 19.314], [3.673, 9.897, 15.319], [0.673, 10.299, 17.278], [7.962, 8.085, 23.862], [8.248, 6.21, 21.325], [9.111, 5.137, 22.849], [5.628, 1.984, 21.862], [2.168, 2.354, 18.296], [2.652, 2.144, 22.214], [4.831, 5.424, 21.441], [0.189, 1.887, 21.136], [2.267, 5.05, 22.693], [2.916, 0.026, 23.455], [8.42, 9.041, 21.38], [6.323, 3.906, 21.707], [2.381, 9.272, 17.575], [3.103, 9.31, 21.1], [7.992, 3.742, 20.356], [10.194, 6.797, 23.335], [4.111, 8.964, 22.925], [5.861, 8.868, 19.284], [9.016, 2.254, 19.256], [4.568, 3.684, 23.77], [5.429, 0.045, 23.415], [7.956, 3.324, 22.754], [5.415, 9.606, 17.379], [9.193, 6.548, 18.689], [7.638, 5.329, 19.192], [2.624, 6.377, 20.278], [9.322, 1.829, 22.632], [0.113, 1.617, 18.121], [0.143, 0.379, 23.243], [9.56, 6.468, 15.39], [5.856, 1.056, 17.557], [6.765, 0.144, 21.79], [0.532, 5.532, 19.028], [5.384, 1.577, 15.569], [2.814, 7.377, 23.151], [1.625, 0.248, 21.722], [4.544, 6.162, 17.196], [1.231, 6.855, 21.944], [5.736, 8.798, 21.522], [2.38, 1.18, 19.806], [7.145, 5.344, 14.3], [0.773, 8.824, 22.058], [3.159, 4.396, 18.14], [4.533, 4.872, 15.069], [7.627, 1.826, 17.976], [6.029, 5.837, 15.625], [4.16, 1.911, 17.888], [3.511, 1.278, 15.273], [7.68, 9.107, 18.709], [9.272, 4.801, 16.353], [5.672, 7.64, 15.361], [8.071, 7.303, 13.721], [2.557, 6.923, 15.577], [9.388, 4.149, 18.327], [2.988, 5.023, 16.322], [7.222, 2.968, 14.069], [9.112, 3.433, 15.3], [4.428, 1.986, 20.062], [1.572, 6.928, 17.985], [8.571, 3.556, 11.646], [1.821, 9.686, 13.562], [0.548, 9.772, 19.454], [4.326, 0.372, 11.734]]}, "structure_after_r2SCAN": {"cell_angstrom": [10.5, 10.5, 29.0], "elements": "O O O Si O O Si Si O O O O O O Si O O Si Si O O O Si O O Si Si Si Si O O O Si Si O O O O O O O O O Si O Si O O O O O O Si Si Si O Si O Si O Si O O Si O Si Si O O O O O O O Hf Hf O O O Hf O O O Hf O Hf Hf O O O O Hf O Hf O O Hf O Hf O Hf O O Hf O Hf O O O O O O Hf O O O O Hf Hf Hf O O O O O Hf O Hf O O O Hf Hf Hf O O Hf O Hf O O O O O O O Nb O Nb O Nb O Na O O Nb Na O Na O O Na O O", "tags": "01010100010011000111100111110000001010000111001100110011100000001111001121211112211112222111111121111222212212222111221122211112121121122122112111111111111111111111", "positions_angstrom": [[1.491, 1.993, 8.76], [2.174, 4.248, 10.057], [9.067, 2.102, 5.254], [4.692, 9.334, 11.608], [9.126, 8.83, 7.412], [2.691, 5.859, 12.076], [10.117, 4.784, 8.136], [3.852, 3.66, 6.423], [1.049, 8.034, 7.478], [4.839, 8.688, 10.121], [8.272, 7.332, 5.411], [5.706, 0.946, 7.981], [7.397, 2.15, 9.687], [0.376, 10.078, 9.05], [5.2, 6.271, 7.038], [8.322, 10.027, 5.216], [3.523, 3.583, 7.983], [0.766, 0.962, 9.79], [2.129, 4.377, 11.671], [2.888, 3.112, 12.275], [8.829, 8.854, 11.702], [2.605, 4.09, 5.511], [10.39, 8.672, 8.414], [1.69, 0.71, 11.104], [0.544, 4.392, 12.104], [8.467, 2.083, 10.907], [7.581, 9.877, 11.363], [9.69, 4.706, 11.302], [1.323, 4.971, 5.885], [8.034, 4.657, 5.608], [4.728, 7.453, 6.032], [4.507, 6.543, 8.485], [7.152, 0.854, 8.732], [3.943, 8.838, 6.328], [2.546, 7.498, 9.985], [4.949, 4.838, 6.333], [9.964, 4.724, 9.714], [9.481, 3.463, 7.432], [6.614, 1.457, 5.535], [8.233, 0.871, 7.513], [0.058, 4.29, 5.146], [7.367, 10.071, 9.746], [2.676, 1.057, 13.376], [3.86, 7.885, 9.121], [1.112, 4.947, 7.513], [1.286, 8.006, 5.866], [9.895, 1.633, 10.337], [3.648, 2.069, 10.205], [4.82, 10.1, 5.901], [6.773, 6.34, 7.299], [9.194, 6.237, 11.692], [10.013, 7.7, 9.647], [9.26, 3.594, 5.815], [5.319, 1.043, 6.391], [2.747, 2.964, 9.232], [3.482, 8.409, 12.277], [3.067, 1.498, 11.726], [9.29, 6.03, 7.496], [9.034, 8.709, 5.787], [0.013, 8.662, 5.138], [8.076, 6.075, 6.415], [2.578, 8.879, 5.477], [1.52, 6.485, 5.388], [8.101, 0.973, 5.89], [5.04, 3.706, 19.23], [2.411, 7.369, 11.598], [9.859, 7.671, 11.24], [0.846, 7.831, 11.932], [3.565, 8.89, 7.907], [4.25, 2.17, 5.995], [6.282, 9.212, 12.11], [7.922, 0.891, 11.927], [6.108, 4.887, 22.775], [0.044, 4.494, 16.45], [3.396, 5.124, 22.875], [1.482, 7.883, 19.023], [2.072, 2.84, 15.549], [9.357, 8.14, 17.12], [0.601, 3.224, 19.26], [3.513, 1.221, 22.914], [7.42, -0.228, 22.917], [6.644, 4.725, 16.681], [-0.682, 4.651, 20.86], [8.686, 8.004, 19.057], [-0.025, 8.836, 15.025], [6.178, 6.814, 22.089], [0.614, 3.08, 21.306], [4.474, 6.837, 23.308], [9.694, 3.004, 22.894], [7.548, 0.726, 20.522], [3.4, 7.431, 18.428], [3.351, 7.847, 16.175], [5.164, -0.204, 19.379], [-0.029, 7.016, 15.809], [-0.234, 6.848, 19.734], [1.372, 0.617, 16.171], [8.77, 8.595, 22.71], [5.558, 6.278, 19.148], [3.665, 5.278, 18.982], [3.081, 9.503, 15.036], [-0.007, 9.829, 16.887], [7.236, 7.572, 23.482], [7.523, 5.697, 20.944], [8.386, 4.624, 22.469], [4.903, 1.471, 21.482], [1.481, 1.882, 17.885], [1.927, 1.631, 21.833], [4.106, 4.911, 21.06], [-0.539, 1.382, 20.737], [1.542, 4.537, 22.312], [2.191, -0.487, 23.074], [7.695, 8.528, 21.0], [5.598, 3.393, 21.327], [1.662, 8.718, 17.162], [2.376, 8.807, 20.721], [7.316, 3.233, 19.992], [9.469, 6.284, 22.955], [3.386, 8.451, 22.544], [5.182, 8.309, 18.922], [8.428, 1.78, 18.953], [3.843, 3.172, 23.389], [4.704, -0.468, 23.035], [7.231, 2.811, 22.373], [4.801, 9.037, 17.015], [8.494, 6.046, 18.324], [6.953, 4.808, 18.827], [1.921, 5.874, 19.922], [8.597, 1.316, 22.252], [-0.534, 1.151, 17.728], [-0.582, -0.134, 22.862], [8.925, 5.988, 15.015], [5.331, 0.457, 17.284], [6.04, -0.369, 21.409], [-0.17, 5.026, 18.65], [4.995, 1.032, 15.31], [2.089, 6.864, 22.77], [0.9, -0.265, 21.341], [3.865, 5.663, 16.856], [0.506, 6.342, 21.563], [5.011, 8.285, 21.141], [1.74, 0.724, 19.384], [6.451, 4.843, 13.942], [0.048, 8.311, 21.678], [2.516, 3.886, 17.872], [3.78, 4.403, 14.735], [7.072, 1.257, 17.672], [5.314, 5.339, 15.242], [3.535, 1.315, 17.355], [3.073, 0.898, 15.187], [6.996, 8.586, 18.315], [8.576, 4.329, 15.984], [4.963, 7.135, 14.958], [7.45, 6.852, 13.429], [1.897, 6.452, 15.201], [8.68, 3.653, 17.948], [2.294, 4.587, 16.059], [6.486, 2.364, 13.967], [8.455, 2.949, 14.949], [3.782, 1.54, 19.602], [0.951, 6.364, 17.597], [8.584, 3.548, 11.606], [1.251, 9.698, 13.379], [-0.131, 9.302, 19.106], [4.351, 0.38, 11.76]]}, "run_times": ["melt and quench of 2 cells with the learned potential PET-MAD, 64 runs (164 atoms): 2,143 to 8,063 s each on 4 vCPUs (AMD EPYC, Intel Xeon).", "r²SCAN relaxation, 127 runs (164 atoms): 98 to 1,112 s each on 16 vCPUs (AMD EPYC, Intel Xeon).", "HSE06 single point, 3 runs (164 atoms): 463 to 929 s each on 16 vCPUs (AMD EPYC, Intel Xeon)."]}